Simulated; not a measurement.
{"formula": "Ba2CaB6O12", "space_group": "R-3", "property": "large polarons", "method": {"name": "r²SCAN, by Fröhlich's model and Feynman's solution of it, from the band masses, the Born charges and the vibrations at Γ", "program": "dft", "known_error": "In our tests on six simple semiconductors and halides, the electrons' coupling lay within 20% of the value that follows from measurements in five (listed by Devreese, arXiv:cond-mat/0004497) and was half of it in CuCl (whose measured phonon we took from memory), and holes, edges of d or f bands and compounds of Pb, Bi or Po weren't tested."}, "notes": ["Masses are in electron masses, at the polar phonons' energy from each band edge, and α is the Fröhlich coupling. The model leaves out short-range forces, which can trap a carrier whatever its α.", "Here k is in the reciprocal vectors of the cell that is given.", "The remaining notes are on the crystal's structure and ground state.", "The gap in r²SCAN is typically 20 to 30% too narrow, by our tests."], "caution": "Some of these results are doubtful; see the notes after them.", "values": {"electron_frohlich_coupling": 3.05, "electron_polaron_binding_meV": 160, "electron_polaron_mass_m_e": 1.1, "hole_frohlich_coupling": 7.97, "hole_polaron_binding_meV": null, "hole_polaron_mass_m_e": null, "mean_longitudinal_polar_phonon_meV": 50}, "structure": {"cell": {"a": 7.174, "c": 17.61}, "sites": [["Ba", "6c", 0, 0, 0.2084], ["Ca", "3a", 0, 0, 0], ["B", "18f", 0.0462, 0.218, 0.5839], ["O", "18f", 0.0009, 0.25, 0.9131], ["O", "18f", 0.0442, 0.2104, 0.4142]], "relaxed_in": "r²SCAN", "starting_structure": "a measured one from the Crystallography Open Database"}, "ground_state": {"method": "r²SCAN", "program": "dft", "energy_above_hull_meV_per_atom": 0, "magnetic_order": "none"}, "notes_on_the_results": {"notes": ["ε∞ is 2.75 and ε₀ is 7.20, and 1/ε∞ − 1/ε₀, as a mean over directions, is 0.225. The longitudinal polar modes that screen most lie between 18 and 187 meV. One mean stands for them only roughly.", "Electrons, at Γ: the conductivity mass is 0.56, and α uses ⟨√m⟩² = 0.57. Summed over the polar modes, α is 3.05, and with a mean phonon of 50 meV the length √(ħ/2mω) is 11.6 Å. The polaron is bound by 160 meV, and its mass is 1.1.", "Holes, at a point near k = (0.64, −0.37, 0.37): the conductivity mass is 2.9, and α uses ⟨√m⟩² = 3.7. Summed over the polar modes, α is 7.97, and with a mean phonon of 48 meV the length √(ħ/2mω) is 4.6 Å. The polaron is bound by 464 meV, and its mass is 380. With the band's anisotropy, the coupling is taken to add to the polaron's mass as α = 10.29 would in a round band. By direction and band, the masses run from about 1.7 to 20 or more, so one mass stands for them only roughly. The polaron's binding and mass count as no value, since so strongly coupled a carrier may well trap itself and hop, which a large polaron's model doesn't describe."]}, "run_times": {"this_property": ["r²SCAN DFPT Γ-point phonons, permittivity and Born charges with their ground state (21 atoms, 50 k-points, 50-point k-mesh for the density and further k-points of its own for the field's response): 24 s on 16 vCPUs (AMD EPYC).", "r²SCAN single point with band energies, 2 runs (21 atoms, 50 k-points): 11 s (bands at 77 k-points) and 22 s (bands at 393 k-points) on 16 vCPUs (AMD EPYC).", "r²SCAN single point with band energies (21 atoms, 50 k-points, bands at 1 k-point): 6 s on 4 vCPUs (AMD EPYC).", "Together these used 16 vCPU-minutes."]}}